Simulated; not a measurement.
{"film": "amorphous In–Ga–Zn oxide (In:Ga:Zn = 1:2:1)", "defect": "one added H", "method": "Plane-wave PAW DFT in VASP 6.6.1, with the potentials In_d, Ga_d_GW, Zn, O and H, at 450 eV, in a periodic amorphous cell of about 72 metal atoms, made self-consistent at the one k-point (¼, ¼, ¼). Each run begins with a rough one in PBEsol, which in a charged cell gives a BRMIX warning, as it starts from neutral atoms. Every run is a single point at a structure that r²SCAN relaxed in our DFT code, in a cell that a learned potential had quenched. A defect's structure is a minimum from a search about one site. It needn't be the lowest there, nor its charge the stable one. The cell has one defect for about 100 O, and a uniform background cancels any charge. Its O are matched to the perfect film's by the least movement, which also names any vacant site, and a distance from the defect is from the nearest of that site and its H. r²SCAN and LAK are meta-GGAs, and HSE06 is a screened hybrid. A quadrupole coupling, as NMR sees it, is C_Q = eQV_zz/h, where V_zz is the largest principal value in size of the electric field gradient at the nucleus, with the atoms at rest and no spin. η is that tensor's asymmetry, from 0 to 1, and near 1 the sign of C_Q means little. Q is 2.85783 for ²H, −25.58 for ¹⁷O, 772 for ¹¹⁵In, 107 for ⁷¹Ga and 122 for ⁶⁷Zn, in mb (Pyykkö, Mol. Phys. 116, 1328, 2018), the last good to 8%. The cores are frozen, so their polarisation is left out. The atoms described are any H, any hydroxyl's O, the nearest metal to any H on metal and, where electrons are trapped, the nearby metal or pair of metals whose spheres gain most s electrons in r²SCAN. Beside an H, those must also match the metals that hold the electrons in our DFT code. If that leaves no O or no metal, the most changed one is added, which is that within 4 Å whose 1s level the defect moves most, up or down. In, Ga and Zn count as bonded to O within 2.65, 2.35 and 2.5 Å, and to H within 2.45, 2.2 and 2.25, and H to O within 1.3.", "film's_making": "The film is modelled by 8 cubic, periodic and stoichiometric cells of 171 atoms, with no surface and no hydrogen of their own. A learned potential cooled each from a melt, at 10 K/ps from 1,900 to 700 K, at no pressure. r²SCAN relaxed the cells to zero pressure, though a cube keeps a shear stress of about 1 GPa, and aged them: it put a vacancy (neutral, and +2) or a proton at each O, or a hydride beside each metal atom, relaxed, undid that and relaxed again, and kept any form that was over 0.04 eV lower with no O–O or metal–metal bond. A wider search can still find lower ones. A sputtered or ALD film isn't made so, and its structure may differ.", "known_errors": "Against PySCF's r²SCAN with all electrons in 11 small molecules, the gradients at In, Ga and Zn were on average 10 to 12% too small with the usual potentials, and 2 to 4% with semicore ones, which free the next s and p shells. With either they were about 4% too small at O, and 3% too large at H. In four cells of amorphous InGaZnO₄, semicore potentials raised In's by 10%, Ga's by 9% and Zn's by 4%. No value here is corrected for that. In five defects' cells with the usual potentials, a cutoff of 600 eV or four k-points moved an element's in r²SCAN by under 1% on average. No larger cell was tried, and no second code has repeated a film.", "lab_check": "Against seven measured couplings of Zn, Ga and O in crystalline oxides and hydroxides, r²SCAN's median miss was 20%, which misses our bar of 15%, LAK's 20% and HSE06's 18%. r²SCAN's were 20 to 26% too small at three Ga, 43% at the one Zn, and up to 17% too large at three O. With semicore potentials, which we tried afterwards, its median miss was 18%. We found none at In or H, or in a film.", "series": "Quadrupole couplings: added H atoms in amorphous In–Ga–Zn oxide (In:Ga:Zn = 1:2:1)", "cell": {"name": "cell 8, site 164", "atoms_with_no_defect": "In18 Ga36 Zn18 O99", "side_Å": 12.93, "film's_density_g/cm³": 5.66}, "charge": "+1", "hydrogen_is": "a hydroxyl", "atoms_within_4_Å_of_the_defect_or_described_below,_by_their_numbers_in_this_cell,_xyz_in_Å": "H 171: 0.00 0.00 0.00; O 157: 0.47 -0.86 -0.15; O 129: -1.49 1.01 0.20; Zn 59: -0.97 -1.86 -1.20; Ga 23: 0.24 -1.98 1.52; O 160: 1.97 1.59 0.19; In 12: 2.44 -0.49 -0.96; O 100: -1.56 -2.10 0.75; O 131: 0.84 -0.65 2.58; Zn 54: -2.70 -0.43 0.77; O 164: -1.36 -0.46 -2.51; Zn 61: 2.21 0.57 1.79; Zn 64: -2.30 1.11 -1.60; O 163: 1.56 -0.31 -2.80; Ga 33: -2.15 2.64 0.80; O 150: 3.35 -0.88 0.92; O 141: 1.62 -3.18 1.01; O 159: -3.55 -0.52 -1.06; In 1: 1.14 3.41 1.18; Ga 50: -0.03 -0.55 -3.80; O 90: -0.84 3.13 2.09", "about_this_form": ["The perfect film here is a lower form of the cell, to which the search for this defect led."], "nuclei": [{"nucleus": "²H of atom 171", "is": "a hydroxyl's H", "neighbours_(and_how_many_O_each_metal_has)": "nearest O at 0.994 and 1.81 Å; its O has Ga at 2.03 Å (5 O), Zn at 2.04 Å (4 O), In at 2.16 Å (6 O)", "C_Q_MHz": {"r²SCAN": 0.21, "LAK": 0.208, "HSE06": 0.211}, "η": {"r²SCAN": 0.01, "LAK": 0.01, "HSE06": 0.01}}, {"nucleus": "¹⁷O of atom 157", "is": "a hydroxyl's O", "neighbours_(and_how_many_O_each_metal_has)": "Ga at 2.03 Å (5 O), Zn at 2.04 Å (4 O), In at 2.16 Å (6 O); H at 0.994 Å", "from_the_defect_Å": 0.99, "in_the_perfect_film": "Ga at 1.92 Å (5 O), Zn at 1.96 Å (4 O), Zn at 2.08 Å (4 O), In at 2.11 Å (6 O)", "moved_from_there_Å": 1.15, "in_the_perfect_film_in_r²SCAN": {"C_Q_MHz": 1.86, "η": 0.21}, "C_Q_MHz": {"r²SCAN": -5.0, "LAK": -5.3, "HSE06": -4.98}, "η": {"r²SCAN": 0.3, "LAK": 0.26, "HSE06": 0.34}}, {"nucleus": "⁶⁷Zn of atom 59", "is": "the most changed metal within 4 Å", "neighbours": "O at 1.91, 1.96, 2.04 and 2.05 Å; nearest metal Ga at 2.98 Å", "from_the_defect_Å": 2.41, "in_the_perfect_film": "O at 1.95, 1.96, 1.96 and 2.03 Å; nearest metal Zn at 2.96 Å", "moved_from_there_Å": 0.08, "in_the_perfect_film_in_r²SCAN": {"C_Q_MHz": 14.9, "η": 0.95}, "C_Q_MHz": {"r²SCAN": 26.5, "LAK": 27.1, "HSE06": 27.0}, "η": {"r²SCAN": 0.45, "LAK": 0.44, "HSE06": 0.48}}], "other_atoms_within_4_Å": {"columns": "the atom (and its neighbours), its distance from the defect in Å, C_Q in MHz in the perfect film in r²SCAN, the same here in r²SCAN, LAK and HSE06, and η here in r²SCAN", "rows": ["O 129 (GaZn2) 1.81 3.52 2.86 2.77 2.88 0.93", "Ga 23 (5 O) 2.51 -7.4 -12.9 -13.1 -13.6 0.59", "O 160 (In2GaZn) 2.54 4.58 4.13 3.84 4.31 0.48", "In 12 (6 O) 2.67 -153 -171 -171 -178 0.30", "O 100 (Ga2Zn2) 2.72 2.43 2.29 2.22 2.41 0.59", "O 131 (Ga2Zn) 2.79 4.62 4.34 4.08 4.49 0.89", "Zn 54 (4 O) 2.84 -23.4 -23.2 -23.4 -24.3 0.14", "O 164 (Ga2Zn2) 2.89 2.74 3.09 2.96 3.19 0.62", "Zn 61 (4 O) 2.90 -23.2 -24.1 -24.4 -25.3 0.26", "Zn 64 (5 O) 3.01 27.0 28.1 28.8 28.4 0.26", "O 163 (InGa2) 3.23 4.84 4.83 4.44 5.06 0.49", "Ga 33 (5 O) 3.49 -17.3 -13.7 -13.7 -14.3 0.91", "O 150 (In2GaZn) 3.59 -3.70 -3.51 -3.40 -3.59 0.43", "O 141 (InGa2Zn, was InGa2) 3.71 5.10 2.65 2.52 2.73 0.95", "O 159 (Ga2Zn2) 3.75 3.20 3.37 3.12 3.51 0.24", "In 1 (5 O) 3.78 301 297 294 311 0.62", "Ga 50 (4 O) 3.84 15.1 19.0 19.2 19.9 0.46", "O 90 (In3Ga) 3.86 2.86 2.69 2.54 2.78 0.07"]}, "run_times": ["r²SCAN ground state, with core levels and field gradients, in VASP, 2 runs (171 to 172 atoms): 611 to 1,100 s each on 16 vCPUs (AMD EPYC, Intel Xeon).", "LAK ground state, with core levels and field gradients, in VASP (172 atoms): 781 s on 16 vCPUs (Intel Xeon).", "HSE06 ground state, with core levels and field gradients, in VASP (172 atoms): 3,402 s on 16 vCPUs (AMD EPYC)."]}